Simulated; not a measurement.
{"material": "amorphous Ba₀.₈Nb₀.₂O₁.₃ on Si", "family": "amorphous insulators on silicon, germanium and other cubic channels", "design": {"channel": "Si", "host": "Ba", "guest": "Nb", "share": 0.2, "nitrogen": 0}, "what": "one periodic stack of amorphous Ba₀.₈Nb₀.₂O₁.₃ and Si(001), with two interfaces", "formula": "Ba32Nb8O68Si88", "method": "A stack is periodic, with two abrupt interfaces on Si(001), and has no native oxide, interlayer, hydrogen or fixed charge. The insulator has just enough extra anions to take the electrons of the faces' cut bonds. The insulator was melted and quenched between the faces by the learned potential PET-MAD, with every mass set to 25 u, under restraints that keep the channel whole, its back bonds free of anions, the anions apart and the film unpolarised. Then r²SCAN relaxed it for up to about eight steps at one k-point, with the channel's inner planes held, and lined up the two sides by the potentials at their atoms. The insulator's edges are medians over 6 cells of the glass alone, which PET-MAD quenched and r²SCAN relaxed. They are from PBE0 with 1/ε∞ of exact exchange, in one snapshot of PET-MAD's zero-point and 300 K vibrations. The channel's edges are HSE06's at r²SCAN's lattice, with the valence edge raised as spin–orbit coupling raises r²SCAN's. The code is our DFT code, but for the channel's lattice and spin–orbit shift and the glass's ε∞, which are VASP's.", "check_against_measurements": {"summary": "This method failed its check, against internal photoemission from one group on 12 channels and photoemission from seven groups on silicon. Between channels, a change in the insulator's conduction edge over the channel's valence edge was 0.68 eV off (root mean square), where 0.5 was allowed and predicting no change gives 0.70. A change of insulator was 0.69 eV off for electrons, against 0.64, and 0.87 for holes, against 0.92. Without silica, both were about twice as far off as predicting no change. Against internal photoemission, the conduction edges of insulators other than silica lay 0.5 eV too low on silicon, on average, and 0.5 eV too high on germanium. Barriers for holes were 0.7 eV too high on average, and Al₂O₃'s and HfO₂'s on silicon 0.9 to 2.3 eV too high. Nine of the alloy channels weren't compared, SiGe among them. The channel's gap, which the barrier for electrons subtracts, is unchecked, as are the density, the permittivity and the bonds.", "properties": {}}, "caveats": ["The potential feels no long-range field, and it sets where the ions near the interface end up, and so the interface's dipole. Melting eight pairs again in r²SCAN moved their mean barriers by up to 0.7 eV, and the standard errors leave that out.", "A stack has a gap if r²SCAN gives it over 0.3 eV at its one k-point. The others are averaged in, and the mean is unsound if they are the majority.", "By our own rule, a cell is partly crystallised if its cations' strongest Bragg peak is over half a perfect crystal's. Glassy ones have 0.15 to 0.4 of it, and some lie between.", "The hybrid's gaps of these glasses can miss those of real films by about 2 eV either way. Silica's is 9.9 eV against a measured 8.9 (Afanas'ev and Stesmans, 2000)."], "this_stack": {"electron_barrier_ev": 2.411, "hole_barrier_ev": 1.082, "r2scan_gap_at_one_k_point_ev": 0.127}, "mean_of_all_stacks": {"electron_barrier_ev": 1.094, "hole_barrier_ev": 2.401, "percent_with_a_gap": 80.0}, "partly_crystallised": false, "strongest_bragg_peak_of_the_cations": 0.412, "mean_atom_of_the_channel_faces": {"bonds_to_insulator_anions": 1.875, "bonds_to_insulator_cations": 0.0, "bonds_along_the_face": 0.125, "share_with_under_four_bonds": 0.0}, "largest_force_left_ev_angstrom": 0.219, "quench_ps": 13.8, "structure_from_learned_potential": {"lattice_angstrom": [[10.88, 0.0, 0.0], [0.0, 10.88, 0.0], [0.0, 0.0, 34.584]], "sites_fractional": [["Si", 0.0116, 0.0138, 0.3941], ["Si", 0.2247, 0.2174, 0.3949], ["Si", 0.9536, 0.4614, 0.3929], ["Si", 0.2558, 0.7696, 0.3931], ["Si", 0.4652, 0.9777, 0.3962], ["Si", 0.797, 0.2954, 0.395], ["Si", 0.5198, 0.5183, 0.394], ["Si", 0.723, 0.7371, 0.3937], ["Si", 0.1188, 0.3705, 0.356], ["Si", 0.3695, 0.1208, 0.354], ["Si", 0.1197, 0.8768, 0.3527], ["Si", 0.3711, 0.6242, 0.3549], ["Si", 0.6293, 0.3731, 0.3563], ["Si", 0.8741, 0.1303, 0.3552], ["Si", 0.6166, 0.8796, 0.3549], ["Si", 0.8706, 0.625, 0.3553], ["Si", 0.9993, 0.2487, 0.3143], ["Si", 0.2476, 0.9987, 0.3137], ["Si", 0.9972, 0.7472, 0.3151], ["Si", 0.2465, 0.497, 0.3161], ["Si", 0.5005, 0.2488, 0.3166], ["Si", 0.7483, 0.002, 0.3161], ["Si", 0.4975, 0.7491, 0.3149], ["Si", 0.7477, 0.4996, 0.3148], ["Si", 0.125, 0.125, 0.2753], ["Si", 0.375, 0.375, 0.2753], ["Si", 0.125, 0.625, 0.2753], ["Si", 0.375, 0.875, 0.2753], ["Si", 0.625, 0.125, 0.2753], ["Si", 0.875, 0.375, 0.2753], ["Si", 0.625, 0.625, 0.2753], ["Si", 0.875, 0.875, 0.2753], ["Si", 0.0, 0.0, 0.2359], ["Si", 0.25, 0.25, 0.2359], ["Si", 0.0, 0.5, 0.2359], ["Si", 0.25, 0.75, 0.2359], ["Si", 0.5, 0.0, 0.2359], ["Si", 0.75, 0.25, 0.2359], ["Si", 0.5, 0.5, 0.2359], ["Si", 0.75, 0.75, 0.2359], ["Si", 0.125, 0.375, 0.1966], ["Si", 0.375, 0.125, 0.1966], ["Si", 0.125, 0.875, 0.1966], ["Si", 0.375, 0.625, 0.1966], ["Si", 0.625, 0.375, 0.1966], ["Si", 0.875, 0.125, 0.1966], ["Si", 0.625, 0.875, 0.1966], ["Si", 0.875, 0.625, 0.1966], ["Si", 0.0, 0.25, 0.1573], ["Si", 0.25, 0.0, 0.1573], ["Si", 0.0, 0.75, 0.1573], ["Si", 0.25, 0.5, 0.1573], ["Si", 0.5, 0.25, 0.1573], ["Si", 0.75, 0.0, 0.1573], ["Si", 0.5, 0.75, 0.1573], ["Si", 0.75, 0.5, 0.1573], ["Si", 0.125, 0.125, 0.118], ["Si", 0.375, 0.375, 0.118], ["Si", 0.125, 0.625, 0.118], ["Si", 0.375, 0.875, 0.118], ["Si", 0.625, 0.125, 0.118], ["Si", 0.875, 0.375, 0.118], ["Si", 0.625, 0.625, 0.118], ["Si", 0.875, 0.875, 0.118], ["Si", 0.9989, 0.0014, 0.0767], ["Si", 0.2485, 0.2517, 0.0761], ["Si", 0.0, 0.5004, 0.0776], ["Si", 0.2455, 0.7549, 0.0805], ["Si", 0.4996, 0.0009, 0.077], ["Si", 0.7558, 0.2449, 0.08], ["Si", 0.5003, 0.4998, 0.0798], ["Si", 0.7508, 0.7505, 0.0762], ["Si", 0.123, 0.3788, 0.0356], ["Si", 0.3746, 0.1265, 0.0359], ["Si", 0.126, 0.8749, 0.0382], ["Si", 0.3716, 0.6288, 0.0439], ["Si", 0.6307, 0.3725, 0.0438], ["Si", 0.877, 0.1299, 0.0363], ["Si", 0.6273, 0.8787, 0.0357], ["Si", 0.8784, 0.6247, 0.0363], ["Si", 0.9785, 0.2764, 0.9947], ["Si", 0.269, 0.9771, 0.9975], ["Si", 0.0249, 0.7315, 0.9972], ["Si", 0.2361, 0.5317, 0.0013], ["Si", 0.5279, 0.2402, 0.0021], ["Si", 0.7293, 0.0312, 0.9962], ["Si", 0.4728, 0.7641, 0.0028], ["Si", 0.7648, 0.4731, 0.0018], ["O", 0.5614, 0.8289, 0.7939], ["Nb", 0.4426, 0.7887, 0.7549], ["Ba", 0.9925, 0.007, 0.9212], ["Ba", 0.6832, 0.1759, 0.8889], ["Ba", 0.9694, 0.7361, 0.4652], ["Ba", 0.7673, 0.4623, 0.6771], ["O", 0.449, 0.7507, 0.8593], ["Ba", 0.5966, 0.6429, 0.486], ["O", 0.3735, 0.8676, 0.9874], ["O", 0.7988, 0.5886, 0.5088], ["O", 0.4639, 0.9944, 0.5433], ["Ba", 0.7455, 0.7594, 0.9343], ["Nb", 0.52, 0.9125, 0.8503], ["O", 0.8529, 0.2441, 0.7819], ["O", 0.5002, 0.4988, 0.9001], ["O", 0.7796, 0.2598, 0.4398], ["O", 0.8207, 0.213, 0.557], ["O", 0.5626, 0.754, 0.5646], ["O", 0.7686, 0.9753, 0.727], ["O", 0.0367, 0.2282, 0.9553], ["Ba", 0.9724, 0.9841, 0.555], ["O", 0.738, 0.3629, 0.8404], ["O", 0.8658, 0.3752, 0.9847], ["O", 0.5171, 0.6678, 0.7259], ["O", 0.7349, 0.9328, 0.5284], ["O", 0.6563, 0.2913, 0.7323], ["O", 0.3488, 0.5513, 0.5172], ["O", 0.3207, 0.494, 0.9632], ["O", 0.2558, 0.5252, 0.6844], ["O", 0.5107, 0.0302, 0.4365], ["Ba", 0.2982, 0.7846, 0.5528], ["O", 0.7529, 0.7856, 0.4365], ["O", 0.336, 0.2944, 0.5582], ["Ba", 0.2908, 0.8095, 0.9115], ["O", 0.1864, 0.7149, 0.4298], ["O", 0.9955, 0.7181, 0.7096], ["Ba", 0.2578, 0.0153, 0.6541], ["O", 0.3991, 0.2129, 0.6645], ["O", 0.0219, 0.1619, 0.611], ["O", 0.9679, 0.7884, 0.959], ["O", 0.8865, 0.1243, 0.8685], ["O", 0.9966, 0.3769, 0.6873], ["O", 0.3639, 0.8686, 0.4054], ["Ba", 0.1109, 0.6736, 0.6425], ["Ba", 0.9761, 0.3206, 0.8421], ["Ba", 0.8558, 0.9012, 0.655], ["O", 0.7328, 0.7042, 0.6611], ["O", 0.5363, 0.3903, 0.7972], ["Nb", 0.7077, 0.3541, 0.7826], ["O", 0.0825, 0.8122, 0.873], ["O", 0.6234, 0.1364, 0.9853], ["O", 0.4038, 0.9926, 0.881], ["O", 0.9244, 0.8054, 0.8017], ["O", 0.4952, 0.3226, 0.963], ["O", 0.1207, 0.1124, 0.4051], ["Ba", 0.1867, 0.346, 0.6452], ["O", 0.2787, 0.2605, 0.4351], ["O", 0.1632, 0.9403, 0.5201], ["Ba", 0.1065, 0.8642, 0.748], ["O", 0.5013, 0.6844, 0.9626], ["Nb", 0.8801, 0.2567, 0.6051], ["Ba", 0.79, 0.6342, 0.5843], ["O", 0.1982, 0.5195, 0.5885], ["Ba", 0.9223, 0.1751, 0.7115], ["Ba", 0.889, 0.3843, 0.4993], ["Ba", 0.7714, 0.736, 0.7353], ["Ba", 0.0886, 0.5107, 0.7383], ["Ba", 0.787, 0.0136, 0.8017], ["O", 0.6231, 0.6268, 0.4017], ["O", 0.1293, 0.3981, 0.5115], ["Ba", 0.3659, 0.214, 0.8106], ["O", 0.2903, 0.8102, 0.623], ["O", 0.6655, 0.9001, 0.8766], ["Ba", 0.5322, 0.2693, 0.6059], ["O", 0.9513, 0.957, 0.432], ["O", 0.6772, 0.515, 0.9647], ["Nb", 0.255, 0.4388, 0.5454], ["O", 0.2649, 0.3877, 0.7735], ["O", 0.0772, 0.01, 0.6957], ["O", 0.0603, 0.5743, 0.827], ["O", 0.137, 0.6334, 0.9848], ["Ba", 0.264, 0.2473, 0.9289], ["O", 0.9501, 0.7983, 0.5956], ["Ba", 0.2411, 0.4885, 0.4481], ["Ba", 0.2941, 0.5243, 0.8296], ["Nb", 0.6035, 0.9215, 0.5635], ["Ba", 0.4937, 0.6766, 0.646], ["Ba", 0.7314, 0.0281, 0.4586], ["O", 0.7782, 0.9878, 0.9549], ["Ba", 0.4291, 0.4227, 0.7211], ["O", 0.6373, 0.9796, 0.6128], ["O", 0.3005, 0.7264, 0.7756], ["O", 0.4751, 0.485, 0.4364], ["Nb", 0.5002, 0.5023, 0.9505], ["O", 0.9875, 0.5015, 0.4366], ["O", 0.7675, 0.2177, 0.6447], ["Ba", 0.5846, 0.09, 0.6968], ["O", 0.7631, 0.5101, 0.77], ["O", 0.5629, 0.0661, 0.8235], ["O", 0.5843, 0.4692, 0.6314], ["O", 0.2194, 0.0151, 0.9555], ["Ba", 0.6387, 0.59, 0.8377], ["O", 0.4017, 0.9214, 0.7234], ["O", 0.2383, 0.3095, 0.8634], ["Ba", 0.3051, 0.1034, 0.4965], ["O", 0.9025, 0.4253, 0.603], ["O", 0.8406, 0.6649, 0.872], ["Nb", 0.9783, 0.7139, 0.8439]]}, "structure_after_r2scan": {"lattice_angstrom": [[10.88, 0.0, 0.0], [0.0, 10.88, 0.0], [0.0, 0.0, 34.584]], "sites_fractional": [["Si", 0.0153, 0.0125, 0.3951], ["Si", 0.2269, 0.2189, 0.3956], ["Si", 0.9595, 0.4589, 0.3938], ["Si", 0.2593, 0.7729, 0.3949], ["Si", 0.4719, 0.9791, 0.3963], ["Si", 0.8033, 0.2947, 0.3965], ["Si", 0.5229, 0.515, 0.3943], ["Si", 0.7243, 0.735, 0.3945], ["Si", 0.1212, 0.3709, 0.3556], ["Si", 0.3725, 0.122, 0.3544], ["Si", 0.1224, 0.876, 0.3524], ["Si", 0.3717, 0.6242, 0.3551], ["Si", 0.6333, 0.3691, 0.3562], ["Si", 0.8745, 0.1286, 0.3551], ["Si", 0.6198, 0.8785, 0.3548], ["Si", 0.874, 0.6234, 0.3561], ["Si", 0.0, 0.2483, 0.3149], ["Si", 0.2496, 0.9999, 0.3145], ["Si", 0.9977, 0.7469, 0.3156], ["Si", 0.2475, 0.4977, 0.3162], ["Si", 0.5013, 0.2492, 0.3166], ["Si", 0.7491, 0.0016, 0.3161], ["Si", 0.4981, 0.749, 0.3156], ["Si", 0.7491, 0.4999, 0.3156], ["Si", 0.125, 0.125, 0.2753], ["Si", 0.375, 0.375, 0.2753], ["Si", 0.125, 0.625, 0.2753], ["Si", 0.375, 0.875, 0.2753], ["Si", 0.625, 0.125, 0.2753], ["Si", 0.875, 0.375, 0.2753], ["Si", 0.625, 0.625, 0.2753], ["Si", 0.875, 0.875, 0.2753], ["Si", 0.0, 0.0, 0.2359], ["Si", 0.25, 0.25, 0.2359], ["Si", 0.0, 0.5, 0.2359], ["Si", 0.25, 0.75, 0.2359], ["Si", 0.5, 0.0, 0.2359], ["Si", 0.75, 0.25, 0.2359], ["Si", 0.5, 0.5, 0.2359], ["Si", 0.75, 0.75, 0.2359], ["Si", 0.125, 0.375, 0.1966], ["Si", 0.375, 0.125, 0.1966], ["Si", 0.125, 0.875, 0.1966], ["Si", 0.375, 0.625, 0.1966], ["Si", 0.625, 0.375, 0.1966], ["Si", 0.875, 0.125, 0.1966], ["Si", 0.625, 0.875, 0.1966], ["Si", 0.875, 0.625, 0.1966], ["Si", 0.0, 0.25, 0.1573], ["Si", 0.25, 0.0, 0.1573], ["Si", 0.0, 0.75, 0.1573], ["Si", 0.25, 0.5, 0.1573], ["Si", 0.5, 0.25, 0.1573], ["Si", 0.75, 0.0, 0.1573], ["Si", 0.5, 0.75, 0.1573], ["Si", 0.75, 0.5, 0.1573], ["Si", 0.125, 0.125, 0.118], ["Si", 0.375, 0.375, 0.118], ["Si", 0.125, 0.625, 0.118], ["Si", 0.375, 0.875, 0.118], ["Si", 0.625, 0.125, 0.118], ["Si", 0.875, 0.375, 0.118], ["Si", 0.625, 0.625, 0.118], ["Si", 0.875, 0.875, 0.118], ["Si", 0.9997, 0.0007, 0.0769], ["Si", 0.2486, 0.2514, 0.0765], ["Si", 0.0004, 0.4994, 0.0779], ["Si", 0.2437, 0.7567, 0.0802], ["Si", 0.5003, 0.9999, 0.0771], ["Si", 0.7555, 0.245, 0.0806], ["Si", 0.4997, 0.5002, 0.08], ["Si", 0.7505, 0.7503, 0.0767], ["Si", 0.1237, 0.3778, 0.0359], ["Si", 0.3745, 0.1258, 0.0365], ["Si", 0.124, 0.8752, 0.0369], ["Si", 0.3703, 0.6287, 0.0444], ["Si", 0.6304, 0.3728, 0.0446], ["Si", 0.8758, 0.1289, 0.0375], ["Si", 0.6282, 0.8774, 0.0358], ["Si", 0.876, 0.6228, 0.0375], ["Si", 0.9761, 0.2738, 0.9962], ["Si", 0.2724, 0.9767, 0.9971], ["Si", 0.0184, 0.7284, 0.9976], ["Si", 0.2341, 0.5341, 0.0018], ["Si", 0.5286, 0.2393, 0.0036], ["Si", 0.7303, 0.0311, 0.9967], ["Si", 0.4732, 0.7623, 0.0035], ["Si", 0.7645, 0.4719, 0.0024], ["O", 0.5822, 0.7941, 0.7935], ["Nb", 0.4709, 0.7588, 0.752], ["Ba", 0.0043, 0.9948, 0.9233], ["Ba", 0.7132, 0.1736, 0.8923], ["Ba", 0.9622, 0.7238, 0.4688], ["Ba", 0.7878, 0.4422, 0.6776], ["O", 0.4924, 0.7455, 0.8651], ["Ba", 0.6159, 0.6156, 0.4902], ["O", 0.3758, 0.8664, 0.9876], ["O", 0.8278, 0.5684, 0.5099], ["O", 0.5484, 0.9977, 0.5363], ["Ba", 0.7342, 0.769, 0.9292], ["Nb", 0.5408, 0.9051, 0.8436], ["O", 0.873, 0.2296, 0.7813], ["O", 0.5014, 0.4926, 0.9012], ["O", 0.7896, 0.258, 0.4412], ["O", 0.8454, 0.1806, 0.5554], ["O", 0.6096, 0.7449, 0.5603], ["O", 0.7974, 0.9604, 0.7269], ["O", 0.0318, 0.22, 0.9572], ["Ba", 0.0252, 0.9709, 0.5557], ["O", 0.7575, 0.3445, 0.8408], ["O", 0.866, 0.3746, 0.9854], ["O", 0.5497, 0.6473, 0.7207], ["O", 0.8063, 0.8977, 0.5237], ["O", 0.6755, 0.28, 0.7325], ["O", 0.3775, 0.5685, 0.5168], ["O", 0.32, 0.4976, 0.9638], ["O", 0.2649, 0.4978, 0.6866], ["O", 0.5224, 0.035, 0.4355], ["Ba", 0.3537, 0.7998, 0.5539], ["O", 0.7531, 0.7796, 0.4377], ["O", 0.3858, 0.3053, 0.5511], ["Ba", 0.3137, 0.8144, 0.9075], ["O", 0.1887, 0.7187, 0.4311], ["O", 0.0353, 0.7109, 0.7113], ["Ba", 0.2957, 0.0096, 0.6595], ["O", 0.4269, 0.209, 0.6662], ["O", 0.0301, 0.1288, 0.6166], ["O", 0.9533, 0.7811, 0.9601], ["O", 0.9115, 0.1136, 0.8693], ["O", 0.0083, 0.3624, 0.6879], ["O", 0.3681, 0.8721, 0.4054], ["Ba", 0.1743, 0.6748, 0.6455], ["Ba", 0.0006, 0.3082, 0.8402], ["Ba", 0.911, 0.8819, 0.6555], ["O", 0.7814, 0.6864, 0.6615], ["O", 0.5564, 0.3776, 0.7978], ["Nb", 0.7276, 0.3399, 0.7826], ["O", 0.0984, 0.8004, 0.876], ["O", 0.6238, 0.1362, 0.9864], ["O", 0.4023, 0.9833, 0.8639], ["O", 0.9551, 0.796, 0.802], ["O", 0.4927, 0.3229, 0.9651], ["O", 0.1206, 0.1155, 0.404], ["Ba", 0.1891, 0.3345, 0.6435], ["O", 0.2813, 0.264, 0.4354], ["O", 0.2326, 0.9703, 0.5276], ["Ba", 0.144, 0.8503, 0.7516], ["O", 0.5028, 0.6836, 0.9632], ["Nb", 0.8949, 0.227, 0.6046], ["Ba", 0.8431, 0.6121, 0.5858], ["O", 0.2517, 0.5124, 0.5927], ["Ba", 0.9471, 0.1563, 0.7116], ["Ba", 0.9226, 0.3646, 0.5031], ["Ba", 0.8079, 0.7224, 0.7351], ["Ba", 0.1038, 0.4937, 0.7389], ["Ba", 0.8152, 0.0039, 0.8026], ["O", 0.6235, 0.6251, 0.3998], ["O", 0.1585, 0.4135, 0.5154], ["Ba", 0.386, 0.1928, 0.8135], ["O", 0.3522, 0.8133, 0.6251], ["O", 0.6769, 0.9317, 0.8747], ["Ba", 0.5551, 0.2668, 0.6063], ["O", 0.9565, 0.9547, 0.4328], ["O", 0.6768, 0.5125, 0.9652], ["Nb", 0.2952, 0.4487, 0.5456], ["O", 0.2744, 0.3617, 0.7759], ["O", 0.1135, 0.9999, 0.7007], ["O", 0.0742, 0.5618, 0.8309], ["O", 0.1317, 0.6317, 0.9853], ["Ba", 0.258, 0.2556, 0.9323], ["O", 0.0112, 0.7797, 0.5965], ["Ba", 0.25, 0.494, 0.4497], ["Ba", 0.309, 0.5027, 0.8292], ["Nb", 0.6731, 0.905, 0.5585], ["Ba", 0.5544, 0.6773, 0.6406], ["Ba", 0.742, 0.0256, 0.4623], ["O", 0.7807, 0.9912, 0.9552], ["Ba", 0.4399, 0.4013, 0.7217], ["O", 0.7129, 0.9475, 0.6081], ["O", 0.333, 0.6879, 0.7729], ["O", 0.4825, 0.476, 0.4364], ["Nb", 0.5001, 0.5007, 0.9514], ["O", 0.9979, 0.4938, 0.4375], ["O", 0.7769, 0.2082, 0.6441], ["Ba", 0.6118, 0.0754, 0.7014], ["O", 0.786, 0.4949, 0.771], ["O", 0.5775, 0.04, 0.8086], ["O", 0.6351, 0.4682, 0.6217], ["O", 0.2313, 0.0175, 0.9544], ["Ba", 0.6523, 0.5695, 0.8377], ["O", 0.4226, 0.8975, 0.7248], ["O", 0.25, 0.2986, 0.866], ["Ba", 0.3646, 0.1195, 0.497], ["O", 0.9426, 0.3887, 0.599], ["O", 0.8479, 0.6704, 0.8711], ["Nb", 0.9948, 0.7051, 0.8457]]}, "definitions": "The barrier for holes is the channel's valence edge less the insulator's, and that for electrons is the insulator's conduction edge less the channel's. By our own rule, the glass's valence edge passes over one filled level for every 20 anions, which in oxides usually puts it 0.2 to 0.7 eV under the highest, and with nitrogen can put it further. Its conduction edge passes over up to as many empty levels that are spread over fewer than ten atoms.", "run_times": ["r²SCAN and HSE06 on the channel's crystal in our DFT code (8 atoms): 26 s on 16 vCPUs (Intel Xeon).", "melt, quench and vibrations of the glass with PET-MAD, 6 runs (92 atoms): 1,132 to 1,307 s each on 4 vCPUs (Intel Xeon).", "r²SCAN relaxation of the glass in our DFT code, 6 runs (92 atoms): 484 to 1,802 s each on 16 vCPUs (Intel Xeon).", "levels of the glass in our DFT code, once with HSE06 and twice with dielectric-dependent PBE0, 6 runs (92 atoms): 371 to 509 s each on 16 vCPUs (Intel Xeon).", "melt and quench of the insulator on the channel with PET-MAD, 10 runs (196 atoms): 357 to 986 s each on 16 vCPUs (AMD EPYC, Intel Xeon).", "r²SCAN relaxation of the stack in our DFT code, 10 runs (196 atoms): 131 to 305 s each on 16 vCPUs (Intel Xeon)."]}